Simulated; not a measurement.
{"material": "amorphous Be₀.₉Mg₀.₁O₁ on GaN", "family": "amorphous insulators on GaN and silicon carbide", "design": {"channel": "GaN", "host": "Be", "guest": "Mg", "share": 0.1, "nitrogen": 0}, "what": "one cell of amorphous Be₀.₉Mg₀.₁O₁", "formula": "Be68Mg7O75", "method": "Quenched from the melt with the learned potential PET-MAD, which also gave the vibrations, and relaxed with its cell in r²SCAN (our DFT code). The gap with vibrations is from one snapshot, so its difference from the gap at rest is noisy. A gap is at Γ. It passes over one filled level for every 20 anions, and up to as many empty ones that are spread over fewer than ten atoms. The optical permittivity is from r²SCAN in VASP.", "check_against_measurements": {"summary": "Barriers for holes were compared with 18 photoemission values from three groups, mostly of simple oxides on GaN. A change of insulator within one group's values was 0.63 eV off, against 1.03 eV for predicting no change, but among the metal oxides alone it was hardly better than predicting no change. Barriers for electrons failed the same check (1.6 eV off, no better than no change), and oxynitrides, the interface's own dipole and the other properties are unchecked.", "properties": {"barrier for holes": {"bar": "missed, with an error in a change of 0.63 eV, where 0.5 was allowed and predicting no change gives 1.03", "least_change_taken_as_resolved": "0.65 eV"}}, "failed": {"barrier for electrons": "an error in a change of 1.63 eV, against a bar of 0.50 and 1.60 for predicting no change"}}, "known_limit": "Against 12 measured cases on GaN and SiC, ten of this method's conduction edges were within about 0.8 eV, as often high as low. MgO's was about 3 eV too low, and that of an oxide of Al and Ti 1.5 eV too high. So a change in the barrier for electrons between insulators was no better than predicting none.", "caveats": ["By our own rule, a cell is partly crystallised if its cations' strongest Bragg peak is over half a perfect crystal's. Glassy ones have 0.15 to 0.4 of it, and some lie between.", "The hybrid's gaps of these glasses can miss those of real films by about 2 eV either way. Silica's is 9.9 eV against a measured 8.9 (Afanas'ev and Stesmans, 2000), and MgO's barriers on GaN are 2.3 eV for holes and 0.1 for electrons, against a measured 1.2 and 2.8 (Supardan and colleagues, 2019)."], "quench_ps": 15.0, "partly_crystallised": false, "density_g_cm3": 2.366, "optical_permittivity_zz": 2.599, "gap_ev": {"r2scan": 5.122, "hse06": 6.252, "dielectric_dependent_pbe0": 8.315, "dielectric_dependent_pbe0_with_vibrations": 7.99}, "cations": {"Be": {"anions_around": 3.5, "median_bond_angstrom": 1.605}, "Mg": {"anions_around": 5.143, "median_bond_angstrom": 2.035}}, "largest_force_left_ev_angstrom": 0.043, "structure_from_learned_potential": {"lattice_angstrom": [[11.18, 0.0, 0.0], [0.0, 11.18, 0.0], [0.0, 0.0, 11.18]], "sites_fractional": [["Be", 0.7338, 0.4624, 0.8665], ["Be", 0.4079, 0.6946, 0.4853], ["Be", 0.896, 0.3558, 0.711], ["O", 0.4214, 0.4738, 0.9984], ["Be", 0.8865, 0.9285, 0.8956], ["Be", 0.0104, 0.1921, 0.8203], ["Be", 0.5435, 0.9821, 0.0496], ["O", 0.6458, 0.9412, 0.9595], ["O", 0.9434, 0.4364, 0.6127], ["Mg", 0.5659, 0.2482, 0.2162], ["O", 0.3164, 0.0534, 0.799], ["Be", 0.3793, 0.3527, 0.6447], ["Be", 0.05, 0.7904, 0.0173], ["Be", 0.1666, 0.2785, 0.9389], ["Be", 0.495, 0.2902, 0.4899], ["Be", 0.2942, 0.7632, 0.0794], ["Be", 0.5443, 0.071, 0.396], ["O", 0.3252, 0.4242, 0.2861], ["O", 0.5638, 0.0301, 0.5331], ["O", 0.7222, 0.8362, 0.4883], ["Be", 0.1896, 0.9941, 0.8072], ["Be", 0.2376, 0.5257, 0.2424], ["O", 0.0647, 0.8363, 0.2281], ["Be", 0.0815, 0.4902, 0.3591], ["O", 0.1423, 0.8126, 0.4616], ["Be", 0.83, 0.5501, 0.3272], ["O", 0.7176, 0.5426, 0.3986], ["O", 0.9321, 0.2177, 0.6867], ["O", 0.1848, 0.7748, 0.9919], ["Be", 0.9187, 0.5677, 0.09], ["O", 0.6004, 0.3979, 0.8302], ["Be", 0.9566, 0.5375, 0.5223], ["O", 0.1198, 0.2809, 0.0652], ["O", 0.5486, 0.6272, 0.8414], ["O", 0.9932, 0.9162, 0.9782], ["Be", 0.2002, 0.347, 0.3038], ["O", 0.317, 0.9539, 0.5636], ["O", 0.2932, 0.664, 0.5719], ["Be", 0.5563, 0.4142, 0.9802], ["Be", 0.715, 0.8266, 0.9585], ["O", 0.4639, 0.223, 0.626], ["Be", 0.6256, 0.7572, 0.5691], ["O", 0.515, 0.2901, 0.0438], ["Be", 0.0128, 0.801, 0.5353], ["Be", 0.5708, 0.1276, 0.6447], ["Be", 0.2371, 0.3106, 0.5155], ["O", 0.1731, 0.858, 0.774], ["Be", 0.871, 0.6861, 0.8414], ["Be", 0.3473, 0.134, 0.9108], ["Be", 0.5087, 0.4995, 0.7856], ["O", 0.2805, 0.6231, 0.1499], ["O", 0.5993, 0.3824, 0.4767], ["Be", 0.4449, 0.9921, 0.8363], ["O", 0.7597, 0.6012, 0.8351], ["O", 0.0354, 0.6498, 0.5645], ["O", 0.9239, 0.206, 0.9386], ["Be", 0.0606, 0.3944, 0.1107], ["Be", 0.7157, 0.4655, 0.1441], ["Be", 0.068, 0.0309, 0.987], ["Be", 0.6689, 0.0354, 0.8571], ["O", 0.304, 0.259, 0.9366], ["O", 0.4316, 0.9805, 0.3601], ["Be", 0.1281, 0.1307, 0.3897], ["Be", 0.8114, 0.1496, 0.9001], ["O", 0.677, 0.3738, 0.2355], ["O", 0.3147, 0.6763, 0.8085], ["Be", 0.4137, 0.8765, 0.2634], ["O", 0.2919, 0.8693, 0.1791], ["Be", 0.9433, 0.7729, 0.1924], ["Mg", 0.3341, 0.1291, 0.351], ["Be", 0.9389, 0.3502, 0.9284], ["Be", 0.6573, 0.6184, 0.945], ["O", 0.2284, 0.1687, 0.4861], ["O", 0.2394, 0.3004, 0.6644], ["O", 0.6905, 0.2071, 0.68], ["O", 0.6722, 0.1771, 0.9078], ["Be", 0.6114, 0.5294, 0.4992], ["Be", 0.1495, 0.1775, 0.1472], ["O", 0.6647, 0.8032, 0.7089], ["Be", 0.5676, 0.1655, 0.0081], ["O", 0.1388, 0.0482, 0.1047], ["Be", 0.224, 0.9278, 0.467], ["Be", 0.0451, 0.8068, 0.7463], ["O", 0.1648, 0.518, 0.7184], ["O", 0.0797, 0.325, 0.8397], ["O", 0.4933, 0.2011, 0.3692], ["Be", 0.2967, 0.5735, 0.7033], ["O", 0.4762, 0.5741, 0.4282], ["Be", 0.0548, 0.5938, 0.6983], ["O", 0.9728, 0.8648, 0.6507], ["O", 0.0991, 0.0839, 0.8582], ["O", 0.6337, 0.6163, 0.6069], ["Be", 0.1728, 0.6627, 0.4954], ["O", 0.4267, 0.7201, 0.0223], ["O", 0.1689, 0.9929, 0.3496], ["O", 0.9953, 0.1366, 0.4343], ["Mg", 0.8056, 0.9005, 0.6665], ["O", 0.8147, 0.028, 0.8254], ["O", 0.9486, 0.5238, 0.3865], ["O", 0.8255, 0.8094, 0.8784], ["O", 0.8061, 0.0447, 0.5551], ["Mg", 0.3118, 0.1285, 0.6337], ["O", 0.6692, 0.0182, 0.342], ["Be", 0.2175, 0.7546, 0.8634], ["O", 0.4864, 0.7999, 0.5512], ["Be", 0.3794, 0.5885, 0.0585], ["O", 0.3944, 0.7528, 0.3425], ["Be", 0.1709, 0.9442, 0.1957], ["Be", 0.6574, 0.2723, 0.7964], ["Be", 0.6905, 0.9803, 0.4784], ["O", 0.9586, 0.4472, 0.0344], ["O", 0.1939, 0.2082, 0.2721], ["O", 0.1328, 0.3721, 0.4358], ["O", 0.5658, 0.0238, 0.7569], ["Be", 0.7219, 0.6863, 0.1871], ["O", 0.3683, 0.3693, 0.4999], ["O", 0.8094, 0.5623, 0.1834], ["Mg", 0.3338, 0.8089, 0.6727], ["O", 0.1144, 0.4437, 0.2253], ["O", 0.5831, 0.6661, 0.2185], ["O", 0.0026, 0.6814, 0.7965], ["Be", 0.3904, 0.4623, 0.4025], ["O", 0.4487, 0.8517, 0.8131], ["Be", 0.8105, 0.1515, 0.6473], ["O", 0.1781, 0.5971, 0.3682], ["Be", 0.4375, 0.7172, 0.8729], ["O", 0.4564, 0.0658, 0.9637], ["Be", 0.5626, 0.8828, 0.7432], ["O", 0.6739, 0.4862, 0.0111], ["O", 0.9376, 0.895, 0.4235], ["Be", 0.8124, 0.8323, 0.3828], ["Be", 0.062, 0.8901, 0.3573], ["O", 0.4007, 0.4736, 0.7125], ["O", 0.8367, 0.3812, 0.8312], ["O", 0.5318, 0.8892, 0.1621], ["Be", 0.9173, 0.0324, 0.4702], ["Be", 0.162, 0.3844, 0.7404], ["O", 0.674, 0.7239, 0.0383], ["Be", 0.4939, 0.6583, 0.3181], ["Be", 0.6704, 0.4168, 0.3659], ["Be", 0.451, 0.9324, 0.5029], ["O", 0.8179, 0.776, 0.2556], ["Be", 0.6544, 0.659, 0.7374], ["Be", 0.6183, 0.9914, 0.2208], ["O", 0.6003, 0.0958, 0.1301], ["Be", 0.3897, 0.3405, 0.0056], ["Be", 0.5458, 0.7522, 0.1099], ["Mg", 0.0067, 0.2843, 0.528], ["Mg", 0.2247, 0.7386, 0.283], ["O", 0.965, 0.6964, 0.0772]]}, "structure_after_r2scan": {"lattice_angstrom": [[11.126, -0.01, -0.015], [-0.01, 11.174, 0.028], [-0.015, 0.028, 11.196]], "sites_fractional": [["Be", 0.7346, 0.4618, 0.8672], ["Be", 0.4081, 0.6941, 0.4858], ["Be", 0.8946, 0.3555, 0.7102], ["O", 0.4212, 0.4736, 1.0], ["Be", 0.8866, 0.9293, 0.8953], ["Be", 0.0107, 0.1919, 0.8203], ["Be", 0.546, 0.981, 0.05], ["O", 0.6469, 0.9406, 0.9592], ["O", 0.9394, 0.4365, 0.6109], ["Mg", 0.5705, 0.246, 0.218], ["O", 0.3165, 0.053, 0.7996], ["Be", 0.3782, 0.3524, 0.6439], ["Be", 0.0497, 0.792, 0.0176], ["Be", 0.1673, 0.281, 0.9392], ["Be", 0.4954, 0.2901, 0.4906], ["Be", 0.2941, 0.7641, 0.0789], ["Be", 0.5454, 0.0709, 0.3967], ["O", 0.3255, 0.4252, 0.2855], ["O", 0.5645, 0.0296, 0.5337], ["O", 0.7226, 0.8357, 0.4895], ["Be", 0.1892, 0.9933, 0.8065], ["Be", 0.238, 0.5269, 0.2424], ["O", 0.064, 0.8379, 0.2274], ["Be", 0.081, 0.4912, 0.3585], ["O", 0.1424, 0.8133, 0.4599], ["Be", 0.8298, 0.5502, 0.3266], ["O", 0.7182, 0.5431, 0.3992], ["O", 0.933, 0.2176, 0.687], ["O", 0.1845, 0.7754, 0.9908], ["Be", 0.9185, 0.5683, 0.0905], ["O", 0.5994, 0.397, 0.8315], ["Be", 0.9543, 0.5386, 0.5218], ["O", 0.1197, 0.2832, 0.065], ["O", 0.548, 0.626, 0.8417], ["O", 0.9922, 0.9177, 0.9799], ["Be", 0.2002, 0.3479, 0.3025], ["O", 0.3171, 0.9539, 0.5635], ["O", 0.2925, 0.6638, 0.5717], ["Be", 0.5562, 0.4133, 0.9815], ["Be", 0.7161, 0.826, 0.9577], ["O", 0.4637, 0.223, 0.6272], ["Be", 0.6259, 0.7566, 0.57], ["O", 0.5152, 0.2893, 0.0465], ["Be", 0.0131, 0.802, 0.534], ["Be", 0.5711, 0.1279, 0.6451], ["Be", 0.2364, 0.3098, 0.514], ["O", 0.1736, 0.8575, 0.7728], ["Be", 0.8724, 0.686, 0.8426], ["Be", 0.3469, 0.1331, 0.9113], ["Be", 0.5073, 0.4983, 0.7868], ["O", 0.2799, 0.6242, 0.1501], ["O", 0.6002, 0.3823, 0.4785], ["Be", 0.4442, 0.991, 0.8366], ["O", 0.7605, 0.6009, 0.8367], ["O", 0.0342, 0.6507, 0.564], ["O", 0.9248, 0.2051, 0.9396], ["Be", 0.0599, 0.3959, 0.1105], ["Be", 0.7166, 0.4645, 0.1454], ["Be", 0.0673, 0.0328, 0.9866], ["Be", 0.6683, 0.0354, 0.8565], ["O", 0.3045, 0.2583, 0.9375], ["O", 0.4328, 0.9802, 0.3597], ["Be", 0.128, 0.1318, 0.3888], ["Be", 0.8116, 0.1487, 0.9015], ["O", 0.6802, 0.373, 0.2384], ["O", 0.3135, 0.6746, 0.8086], ["Be", 0.4146, 0.8766, 0.263], ["O", 0.2925, 0.8704, 0.178], ["Be", 0.9416, 0.7751, 0.1917], ["Mg", 0.3345, 0.1283, 0.3498], ["Be", 0.9385, 0.3499, 0.9294], ["Be", 0.6572, 0.6172, 0.9459], ["O", 0.2296, 0.1681, 0.4846], ["O", 0.2372, 0.2994, 0.6628], ["O", 0.691, 0.2064, 0.6815], ["O", 0.6721, 0.1767, 0.9085], ["Be", 0.6127, 0.5295, 0.5001], ["Be", 0.1503, 0.1792, 0.1463], ["O", 0.6644, 0.8026, 0.71], ["Be", 0.5685, 0.1656, 0.0091], ["O", 0.1402, 0.0505, 0.1031], ["Be", 0.224, 0.929, 0.4661], ["Be", 0.045, 0.8072, 0.7451], ["O", 0.1638, 0.5171, 0.7166], ["O", 0.0804, 0.3252, 0.8396], ["O", 0.4946, 0.201, 0.3701], ["Be", 0.2959, 0.5728, 0.7028], ["O", 0.4761, 0.5741, 0.4286], ["Be", 0.0547, 0.5945, 0.6977], ["O", 0.9735, 0.8655, 0.6488], ["O", 0.0983, 0.0823, 0.8565], ["O", 0.635, 0.6151, 0.6083], ["Be", 0.1722, 0.6632, 0.4947], ["O", 0.4267, 0.72, 0.0219], ["O", 0.1694, 0.9943, 0.3484], ["O", 0.9951, 0.1372, 0.4339], ["Mg", 0.8059, 0.8991, 0.6666], ["O", 0.8148, 0.029, 0.8244], ["O", 0.9487, 0.5252, 0.3861], ["O", 0.8265, 0.8098, 0.877], ["O", 0.8069, 0.0444, 0.5564], ["Mg", 0.3107, 0.1281, 0.6337], ["O", 0.6713, 0.0192, 0.3428], ["Be", 0.2163, 0.7535, 0.8626], ["O", 0.4867, 0.7995, 0.5518], ["Be", 0.3789, 0.5885, 0.0592], ["O", 0.3944, 0.7536, 0.3429], ["Be", 0.1717, 0.946, 0.1935], ["Be", 0.6573, 0.2721, 0.7968], ["Be", 0.6914, 0.9805, 0.4794], ["O", 0.9572, 0.4478, 0.0341], ["O", 0.1942, 0.2095, 0.271], ["O", 0.1321, 0.3718, 0.4348], ["O", 0.565, 0.0233, 0.7571], ["Be", 0.7212, 0.686, 0.1873], ["O", 0.3679, 0.3689, 0.4992], ["O", 0.8094, 0.5626, 0.1838], ["Mg", 0.3327, 0.8079, 0.6723], ["O", 0.1136, 0.4453, 0.2249], ["O", 0.5817, 0.6644, 0.2174], ["O", 0.0036, 0.6816, 0.7956], ["Be", 0.3905, 0.4625, 0.4023], ["O", 0.4476, 0.8507, 0.8128], ["Be", 0.8115, 0.1498, 0.6497], ["O", 0.1779, 0.5979, 0.3681], ["Be", 0.4368, 0.7161, 0.873], ["O", 0.4563, 0.0646, 0.9648], ["Be", 0.5615, 0.8822, 0.7422], ["O", 0.6744, 0.4848, 0.0125], ["O", 0.9369, 0.8967, 0.4221], ["Be", 0.8116, 0.8323, 0.3826], ["Be", 0.0615, 0.8918, 0.3556], ["O", 0.3996, 0.4723, 0.7123], ["O", 0.8361, 0.3797, 0.831], ["O", 0.5333, 0.8884, 0.1625], ["Be", 0.917, 0.0329, 0.4704], ["Be", 0.1618, 0.3837, 0.7395], ["O", 0.6747, 0.7232, 0.0374], ["Be", 0.4932, 0.6582, 0.3178], ["Be", 0.6709, 0.4171, 0.3679], ["Be", 0.4512, 0.9317, 0.5031], ["O", 0.8163, 0.7766, 0.2556], ["Be", 0.6544, 0.6581, 0.7383], ["Be", 0.6197, 0.9905, 0.2222], ["O", 0.6031, 0.0947, 0.1304], ["Be", 0.3896, 0.3399, 0.0076], ["Be", 0.546, 0.7515, 0.1091], ["Mg", 0.0038, 0.2855, 0.5258], ["Mg", 0.2239, 0.7399, 0.2831], ["O", 0.9644, 0.6974, 0.0779]]}, "run_times": ["r²SCAN and HSE06 on the channel's crystal in our DFT code (4 atoms): 11 s on 16 vCPUs (Intel Xeon).", "melt, quench and vibrations of the glass with PET-MAD, 6 runs (150 atoms): 2,165 to 2,335 s each on 4 vCPUs (Intel Xeon).", "r²SCAN relaxation of the glass in our DFT code, 6 runs (150 atoms): 106 to 310 s each on 16 vCPUs (AMD EPYC, Intel Xeon).", "levels of the glass in our DFT code, once with HSE06 and twice with dielectric-dependent PBE0, 6 runs (150 atoms): 158 to 509 s each on 16 vCPUs (AMD EPYC, Intel Xeon).", "melt and quench of the insulator on the channel with PET-MAD, 10 runs (335 atoms): 821 to 2,396 s each on 16 vCPUs (AMD EPYC, Intel Xeon).", "r²SCAN relaxation of the stack in our DFT code, 10 runs (425 atoms): 303 to 823 s each on 16 vCPUs (AMD EPYC, Intel Xeon)."]}